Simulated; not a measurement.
{"material": "amorphous Sc₀.₈Hf₀.₂O₁.₆ on GaN", "family": "amorphous insulators on GaN and silicon carbide", "design": {"channel": "GaN", "host": "Sc", "guest": "Hf", "share": 0.2, "nitrogen": 0}, "what": "one periodic stack of partly crystallised Sc₀.₈Hf₀.₂O₁.₆ and GaN(0001), with two interfaces", "formula": "Ga120Hf8Sc32H18N120O73", "method": "Quenched from the melt with the learned potential PET-MAD, and partly relaxed in r²SCAN with the channel's inner planes held. The barriers use this stack's line-up, HSE06 edges for the channel, and dielectric-dependent PBE0 edges for the vibrating glass. The channel is two mirrored halves, whose backs are capped with hydrogen and face each other across a gap.", "check_against_measurements": {"summary": "Barriers for holes were compared with 18 photoemission values from three groups, mostly of simple oxides on GaN. A change of insulator within one group's values was 0.63 eV off, against 1.03 eV for predicting no change, but among the metal oxides alone it was hardly better than predicting no change. Barriers for electrons failed the same check (1.6 eV off, no better than no change), and oxynitrides, the interface's own dipole and the other properties are unchecked.", "properties": {"barrier for holes": {"bar": "missed, with an error in a change of 0.63 eV, where 0.5 was allowed and predicting no change gives 1.03", "least_change_taken_as_resolved": "0.65 eV"}}, "failed": {"barrier for electrons": "an error in a change of 1.63 eV, against a bar of 0.50 and 1.60 for predicting no change"}}, "known_limit": "Against 12 measured cases on GaN and SiC, ten of this method's conduction edges were within about 0.8 eV, as often high as low. MgO's was about 3 eV too low, and that of an oxide of Al and Ti 1.5 eV too high. So a change in the barrier for electrons between insulators was no better than predicting none.", "caveats": ["By our own rule, a cell is partly crystallised if its cations' strongest Bragg peak is over half a perfect crystal's. Glassy ones have 0.15 to 0.4 of it, and some lie between.", "The hybrid's gaps of these glasses can miss those of real films by about 2 eV either way. Silica's is 9.9 eV against a measured 8.9 (Afanas'ev and Stesmans, 2000), and MgO's barriers on GaN are 2.3 eV for holes and 0.1 for electrons, against a measured 1.2 and 2.8 (Supardan and colleagues, 2019)."], "quench_ps": 13.8, "partly_crystallised": true, "strongest_bragg_peak_of_the_cations": 0.545, "barriers_ev": {"electrons": 1.802, "holes": 1.019}, "r2scan_gap_at_one_k_point_ev": 2.256, "largest_force_left_ev_angstrom": 0.056, "structure_from_learned_potential": {"lattice_angstrom": [[9.567, 5.524, 0.0], [-9.567, 5.524, 0.0], [0.0, 0.0, 44.04]], "sites_fractional": [["Ga", 0.0002, 0.502, 0.6383], ["Ga", 0.1665, 0.8372, 0.6375], ["Ga", 0.0018, 0.0016, 0.6359], ["Ga", 0.1679, 0.3381, 0.6364], ["Ga", 0.3328, 0.668, 0.6363], ["Ga", 0.3319, 0.1678, 0.6366], ["Ga", 0.5032, 0.5029, 0.6372], ["Ga", 0.668, 0.8387, 0.6365], ["Ga", 0.5001, 0.0015, 0.6376], ["Ga", 0.6691, 0.3379, 0.6379], ["Ga", 0.8329, 0.6691, 0.6387], ["Ga", 0.8307, 0.1705, 0.6374], ["N", 0.1659, 0.6686, 0.6233], ["N", 0.3336, 0.0008, 0.6224], ["N", 0.1679, 0.1713, 0.622], ["N", 0.3361, 0.5023, 0.6224], ["N", 0.4987, 0.8351, 0.6224], ["N", 0.5014, 0.3356, 0.6232], ["N", 0.6689, 0.6713, 0.6228], ["N", 0.8344, 0.0049, 0.6229], ["N", 0.6661, 0.1705, 0.6226], ["N", 0.8347, 0.5027, 0.6232], ["N", 0.9981, 0.8335, 0.6224], ["N", 0.9985, 0.336, 0.6227], ["Ga", 0.1661, 0.6667, 0.5785], ["Ga", 0.3334, 0.9997, 0.5783], ["Ga", 0.1669, 0.1674, 0.5779], ["Ga", 0.334, 0.5001, 0.5781], ["Ga", 0.4997, 0.8337, 0.5781], ["Ga", 0.5003, 0.3335, 0.5785], ["Ga", 0.6675, 0.6673, 0.5784], ["Ga", 0.8333, 0.0008, 0.5783], ["Ga", 0.6666, 0.1673, 0.5783], ["Ga", 0.8336, 0.5003, 0.5787], ["Ga", 0.9995, 0.8328, 0.5782], ["Ga", 0.9995, 0.3337, 0.5783], ["N", 0.0, 0.5, 0.5636], ["N", 0.1667, 0.8333, 0.5636], ["N", 0.0, 0.0, 0.5636], ["N", 0.1667, 0.3333, 0.5636], ["N", 0.3333, 0.6667, 0.5636], ["N", 0.3333, 0.1667, 0.5636], ["N", 0.5, 0.5, 0.5636], ["N", 0.6667, 0.8333, 0.5636], ["N", 0.5, 0.0, 0.5636], ["N", 0.6667, 0.3333, 0.5636], ["N", 0.8333, 0.6667, 0.5636], ["N", 0.8333, 0.1667, 0.5636], ["Ga", 0.0, 0.5, 0.5191], ["Ga", 0.1667, 0.8333, 0.5191], ["Ga", 0.0, 0.0, 0.5191], ["Ga", 0.1667, 0.3333, 0.5191], ["Ga", 0.3333, 0.6667, 0.5191], ["Ga", 0.3333, 0.1667, 0.5191], ["Ga", 0.5, 0.5, 0.5191], ["Ga", 0.6667, 0.8333, 0.5191], ["Ga", 0.5, 0.0, 0.5191], ["Ga", 0.6667, 0.3333, 0.5191], ["Ga", 0.8333, 0.6667, 0.5191], ["Ga", 0.8333, 0.1667, 0.5191], ["N", 0.1667, 0.6667, 0.5046], ["N", 0.3333, 1.0, 0.5046], ["N", 0.1667, 0.1667, 0.5046], ["N", 0.3333, 0.5, 0.5046], ["N", 0.5, 0.8333, 0.5046], ["N", 0.5, 0.3333, 0.5046], ["N", 0.6667, 0.6667, 0.5046], ["N", 0.8333, 1.0, 0.5046], ["N", 0.6667, 0.1667, 0.5046], ["N", 0.8333, 0.5, 0.5046], ["N", 0.0, 0.8333, 0.5046], ["N", 1.0, 0.3333, 0.5046], ["Ga", 0.1667, 0.6667, 0.4602], ["Ga", 0.3333, 1.0, 0.4602], ["Ga", 0.1667, 0.1667, 0.4602], ["Ga", 0.3333, 0.5, 0.4602], ["Ga", 0.5, 0.8333, 0.4602], ["Ga", 0.5, 0.3333, 0.4602], ["Ga", 0.6667, 0.6667, 0.4602], ["Ga", 0.8333, 1.0, 0.4602], ["Ga", 0.6667, 0.1667, 0.4602], ["Ga", 0.8333, 0.5, 0.4602], ["Ga", 0.0, 0.8333, 0.4602], ["Ga", 1.0, 0.3333, 0.4602], ["N", 0.0, 0.5, 0.4456], ["N", 0.1667, 0.8333, 0.4456], ["N", 0.0, 0.0, 0.4456], ["N", 0.1667, 0.3333, 0.4456], ["N", 0.3333, 0.6667, 0.4456], ["N", 0.3333, 0.1667, 0.4456], ["N", 0.5, 0.5, 0.4456], ["N", 0.6667, 0.8333, 0.4456], ["N", 0.5, 0.0, 0.4456], ["N", 0.6667, 0.3333, 0.4456], ["N", 0.8333, 0.6667, 0.4456], ["N", 0.8333, 0.1667, 0.4456], ["Ga", 0.0, 0.5, 0.4012], ["Ga", 0.1667, 0.8333, 0.4012], ["Ga", 0.0, 0.0, 0.4012], ["Ga", 0.1667, 0.3333, 0.4012], ["Ga", 0.3333, 0.6667, 0.4012], ["Ga", 0.3333, 0.1667, 0.4012], ["Ga", 0.5, 0.5, 0.4012], ["Ga", 0.6667, 0.8333, 0.4012], ["Ga", 0.5, 0.0, 0.4012], ["Ga", 0.6667, 0.3333, 0.4012], ["Ga", 0.8333, 0.6667, 0.4012], ["Ga", 0.8333, 0.1667, 0.4012], ["N", 0.1667, 0.6667, 0.3867], ["N", 0.3333, 1.0, 0.3867], ["N", 0.1667, 0.1667, 0.3867], ["N", 0.3333, 0.5, 0.3867], ["N", 0.5, 0.8333, 0.3867], ["N", 0.5, 0.3333, 0.3867], ["N", 0.6667, 0.6667, 0.3867], ["N", 0.8333, 1.0, 0.3867], ["N", 0.6667, 0.1667, 0.3867], ["N", 0.8333, 0.5, 0.3867], ["N", 0.0, 0.8333, 0.3867], ["N", 1.0, 0.3333, 0.3867], ["H", 0.3333, 1.0, 0.3635], ["H", 0.1667, 0.1667, 0.3635], ["H", 0.3333, 0.5, 0.3635], ["H", 0.5, 0.8333, 0.3635], ["H", 0.6667, 0.6667, 0.3635], ["H", 0.6667, 0.1667, 0.3635], ["H", 0.8333, 0.5, 0.3635], ["H", 0.0, 0.8333, 0.3635], ["H", 1.0, 0.3333, 0.3635], ["Ga", 0.9966, 0.4974, 0.0027], ["Ga", 0.1647, 0.8336, 0.0018], ["Ga", 0.996, 0.9975, 0.9982], ["Ga", 0.1647, 0.3309, 0.9997], ["Ga", 0.3301, 0.6627, 0.9985], ["Ga", 0.3301, 0.1646, 0.9994], ["Ga", 0.495, 0.4967, 0.9995], ["Ga", 0.6619, 0.8311, 0.999], ["Ga", 0.4944, 0.9948, 0.0009], ["Ga", 0.6615, 0.3314, 0.0016], ["Ga", 0.8271, 0.6658, 0.0018], ["Ga", 0.8303, 0.1621, 0.002], ["N", 0.166, 0.6657, 0.0148], ["N", 0.3316, 0.0002, 0.0149], ["N", 0.1631, 0.1636, 0.0139], ["N", 0.3297, 0.4971, 0.0143], ["N", 0.4958, 0.8297, 0.0143], ["N", 0.4944, 0.3314, 0.0148], ["N", 0.6596, 0.6644, 0.0145], ["N", 0.8294, 0.9951, 0.0145], ["N", 0.6628, 0.1631, 0.0148], ["N", 0.8283, 0.4981, 0.0153], ["N", 0.9963, 0.8329, 0.0148], ["N", 0.9975, 0.3297, 0.015], ["Ga", 0.1676, 0.6669, 0.0591], ["Ga", 0.3335, 0.0006, 0.0592], ["Ga", 0.1662, 0.1661, 0.0584], ["Ga", 0.3331, 0.4999, 0.0586], ["Ga", 0.4996, 0.8325, 0.0587], ["Ga", 0.4986, 0.3331, 0.059], ["Ga", 0.6653, 0.6664, 0.0589], ["Ga", 0.833, 0.9987, 0.0588], ["Ga", 0.6662, 0.1661, 0.0592], ["Ga", 0.8325, 0.4998, 0.0596], ["Ga", 0.9997, 0.834, 0.0591], ["Ga", 0.0003, 0.3328, 0.0594], ["N", 0.0, 0.5, 0.0735], ["N", 0.1667, 0.8333, 0.0735], ["N", 0.0, 0.0, 0.0735], ["N", 0.1667, 0.3333, 0.0735], ["N", 0.3333, 0.6667, 0.0735], ["N", 0.3333, 0.1667, 0.0735], ["N", 0.5, 0.5, 0.0735], ["N", 0.6667, 0.8333, 0.0735], ["N", 0.5, 0.0, 0.0735], ["N", 0.6667, 0.3333, 0.0735], ["N", 0.8333, 0.6667, 0.0735], ["N", 0.8333, 0.1667, 0.0735], ["Ga", 0.0, 0.5, 0.1179], ["Ga", 0.1667, 0.8333, 0.1179], ["Ga", 0.0, 0.0, 0.1179], ["Ga", 0.1667, 0.3333, 0.1179], ["Ga", 0.3333, 0.6667, 0.1179], ["Ga", 0.3333, 0.1667, 0.1179], ["Ga", 0.5, 0.5, 0.1179], ["Ga", 0.6667, 0.8333, 0.1179], ["Ga", 0.5, 0.0, 0.1179], ["Ga", 0.6667, 0.3333, 0.1179], ["Ga", 0.8333, 0.6667, 0.1179], ["Ga", 0.8333, 0.1667, 0.1179], ["N", 0.1667, 0.6667, 0.1325], ["N", 0.3333, 1.0, 0.1325], ["N", 0.1667, 0.1667, 0.1325], ["N", 0.3333, 0.5, 0.1325], ["N", 0.5, 0.8333, 0.1325], ["N", 0.5, 0.3333, 0.1325], ["N", 0.6667, 0.6667, 0.1325], ["N", 0.8333, 1.0, 0.1325], ["N", 0.6667, 0.1667, 0.1325], ["N", 0.8333, 0.5, 0.1325], ["N", 0.0, 0.8333, 0.1325], ["N", 1.0, 0.3333, 0.1325], ["Ga", 0.1667, 0.6667, 0.1769], ["Ga", 0.3333, 1.0, 0.1769], ["Ga", 0.1667, 0.1667, 0.1769], ["Ga", 0.3333, 0.5, 0.1769], ["Ga", 0.5, 0.8333, 0.1769], ["Ga", 0.5, 0.3333, 0.1769], ["Ga", 0.6667, 0.6667, 0.1769], ["Ga", 0.8333, 1.0, 0.1769], ["Ga", 0.6667, 0.1667, 0.1769], ["Ga", 0.8333, 0.5, 0.1769], ["Ga", 0.0, 0.8333, 0.1769], ["Ga", 1.0, 0.3333, 0.1769], ["N", 0.0, 0.5, 0.1915], ["N", 0.1667, 0.8333, 0.1915], ["N", 0.0, 0.0, 0.1915], ["N", 0.1667, 0.3333, 0.1915], ["N", 0.3333, 0.6667, 0.1915], ["N", 0.3333, 0.1667, 0.1915], ["N", 0.5, 0.5, 0.1915], ["N", 0.6667, 0.8333, 0.1915], ["N", 0.5, 0.0, 0.1915], ["N", 0.6667, 0.3333, 0.1915], ["N", 0.8333, 0.6667, 0.1915], ["N", 0.8333, 0.1667, 0.1915], ["Ga", 0.0, 0.5, 0.2359], ["Ga", 0.1667, 0.8333, 0.2359], ["Ga", 0.0, 0.0, 0.2359], ["Ga", 0.1667, 0.3333, 0.2359], ["Ga", 0.3333, 0.6667, 0.2359], ["Ga", 0.3333, 0.1667, 0.2359], ["Ga", 0.5, 0.5, 0.2359], ["Ga", 0.6667, 0.8333, 0.2359], ["Ga", 0.5, 0.0, 0.2359], ["Ga", 0.6667, 0.3333, 0.2359], ["Ga", 0.8333, 0.6667, 0.2359], ["Ga", 0.8333, 0.1667, 0.2359], ["N", 0.1667, 0.6667, 0.2504], ["N", 0.3333, 1.0, 0.2504], ["N", 0.1667, 0.1667, 0.2504], ["N", 0.3333, 0.5, 0.2504], ["N", 0.5, 0.8333, 0.2504], ["N", 0.5, 0.3333, 0.2504], ["N", 0.6667, 0.6667, 0.2504], ["N", 0.8333, 1.0, 0.2504], ["N", 0.6667, 0.1667, 0.2504], ["N", 0.8333, 0.5, 0.2504], ["N", 0.0, 0.8333, 0.2504], ["N", 1.0, 0.3333, 0.2504], ["H", 0.3333, 1.0, 0.2736], ["H", 0.1667, 0.1667, 0.2736], ["H", 0.3333, 0.5, 0.2736], ["H", 0.5, 0.8333, 0.2736], ["H", 0.6667, 0.6667, 0.2736], ["H", 0.6667, 0.1667, 0.2736], ["H", 0.8333, 0.5, 0.2736], ["H", 0.0, 0.8333, 0.2736], ["H", 1.0, 0.3333, 0.2736], ["O", 0.9903, 0.4964, 0.9609], ["Sc", 0.6615, 0.0054, 0.7082], ["Sc", 0.9969, 0.3439, 0.9362], ["O", 0.3244, 0.1573, 0.9567], ["Sc", 0.6115, 0.0919, 0.8654], ["O", 0.8493, 0.1896, 0.7904], ["Sc", 0.829, 0.989, 0.9291], ["O", 0.1807, 0.8057, 0.7837], ["O", 0.8295, 0.1749, 0.6804], ["O", 0.1405, 0.4668, 0.9039], ["O", 0.1558, 0.0314, 0.8261], ["O", 0.6557, 0.1723, 0.7299], ["O", 0.6621, 0.8306, 0.9565], ["Hf", 0.1757, 0.5073, 0.7079], ["Sc", 0.7994, 0.4447, 0.8848], ["O", 0.932, 0.7785, 0.7879], ["O", 0.6742, 0.3438, 0.6812], ["O", 0.9909, 0.1698, 0.9082], ["Hf", 0.4914, 0.3244, 0.9286], ["O", 0.4238, 0.3131, 0.8409], ["O", 0.3047, 0.8129, 0.9067], ["Sc", 0.2511, 0.2411, 0.8189], ["O", 0.4668, 0.975, 0.7839], ["Hf", 0.0024, 0.2059, 0.7639], ["O", 0.8413, 0.8863, 0.8424], ["O", 0.8373, 0.5411, 0.8143], ["O", 0.5294, 0.5246, 0.6792], ["O", 0.8313, 0.65, 0.6804], ["O", 0.6916, 0.6127, 0.8479], ["Sc", 0.3071, 0.9711, 0.9308], ["O", 0.1943, 0.3392, 0.782], ["O", 0.5077, 0.16, 0.909], ["Sc", 0.2288, 0.973, 0.8601], ["O", 0.0736, 0.7749, 0.8538], ["O", 0.1964, 0.0222, 0.9028], ["O", 0.3624, 0.6814, 0.7876], ["O", 0.1492, 0.6523, 0.7328], ["Sc", 0.7859, 0.9957, 0.8145], ["O", 0.9683, 0.6152, 0.9017], ["Hf", 0.6582, 0.1585, 0.9362], ["O", 0.3432, 0.0147, 0.7326], ["O", 0.8499, 0.5197, 0.7328], ["Hf", 0.5986, 0.4308, 0.8198], ["O", 0.15, 0.8409, 0.6791], ["O", 0.9777, 0.0307, 0.783], ["O", 0.8145, 0.1672, 0.8471], ["O", 0.3468, 0.6548, 0.9571], ["O", 0.1593, 0.8349, 0.9598], ["O", 0.5977, 0.8958, 0.8421], ["Sc", 0.6596, 0.7682, 0.8665], ["O", 0.1518, 0.3489, 0.6781], ["Sc", 0.0031, 0.1657, 0.6977], ["Sc", 0.1411, 0.6405, 0.8774], ["Sc", 0.6704, 0.5089, 0.7092], ["O", 0.3235, 0.1746, 0.78], ["Sc", 0.494, 0.1665, 0.7007], ["O", 0.8533, 0.038, 0.7313], ["O", 0.8243, 0.1598, 0.9592], ["O", 0.4871, 0.984, 0.9579], ["O", 0.5224, 0.0198, 0.679], ["O", 0.6295, 0.3011, 0.9603], ["O", 0.8243, 0.6678, 0.9599], ["O", 0.8181, 0.3021, 0.9097], ["Sc", 0.9905, 0.6648, 0.9432], ["O", 0.6558, 0.6727, 0.7323], ["O", 0.0188, 0.4754, 0.7925], ["O", 0.3502, 0.5215, 0.731], ["Sc", 0.8447, 0.8624, 0.753], ["Sc", 0.0033, 0.6848, 0.704], ["Sc", 0.5038, 0.1578, 0.7667], ["Hf", 0.8332, 0.3408, 0.8174], ["Sc", 0.0069, 0.2943, 0.87], ["O", 0.5072, 0.8211, 0.7315], ["O", 0.3268, 0.327, 0.9107], ["Sc", 0.3352, 0.8333, 0.7522], ["O", 0.967, 0.448, 0.8559], ["O", 0.5088, 0.3247, 0.7317], ["Sc", 0.4737, 0.8127, 0.9282], ["O", 0.991, 0.0128, 0.9565], ["O", 0.0066, 0.5074, 0.6816], ["Sc", 0.5218, 0.6673, 0.7695], ["O", 0.6526, 0.8474, 0.6785], ["O", 0.4981, 0.663, 0.9056], ["O", 0.1503, 0.1774, 0.7306], ["O", 0.6799, 0.3087, 0.8524], ["Sc", 0.1394, 0.9648, 0.7805], ["O", 0.1527, 0.3383, 0.8401], ["O", 0.1616, 0.3349, 0.9572], ["Sc", 0.1545, 0.1531, 0.9284], ["Sc", 0.994, 0.629, 0.7729], ["Sc", 0.1706, 0.0076, 0.7047], ["Sc", 0.1996, 0.51, 0.8106], ["Sc", 0.4097, 0.8419, 0.8206], ["O", 0.3312, 0.6471, 0.6788], ["Sc", 0.3205, 0.4961, 0.9269], ["O", 0.7811, 0.8208, 0.9036], ["O", 0.6938, 0.8342, 0.7842], ["O", 0.0045, 0.3342, 0.7284], ["Sc", 0.6696, 0.6587, 0.9321], ["O", 0.022, 0.0187, 0.6774], ["O", 0.4964, 0.4882, 0.9567], ["Hf", 0.5105, 0.6774, 0.7012], ["O", 0.506, 0.4906, 0.7879], ["O", 0.2654, 0.662, 0.8429], ["O", 0.4147, 0.9929, 0.8495], ["O", 0.6588, 0.4835, 0.9094], ["Hf", 0.8993, 0.7422, 0.8319], ["O", 0.3315, 0.1532, 0.6781], ["O", 0.0239, 0.8543, 0.734], ["Sc", 0.34, 0.3287, 0.75], ["O", 0.6462, 0.0016, 0.9073], ["O", 0.6474, 0.2997, 0.7947], ["Sc", 0.8282, 0.339, 0.7097]]}, "structure_after_r2scan": {"lattice_angstrom": [[9.567, 5.524, 0.0], [-9.567, 5.524, 0.0], [0.0, 0.0, 44.04]], "sites_fractional": [["Ga", 0.0031, 0.5023, 0.6383], ["Ga", 0.1695, 0.8377, 0.6373], ["Ga", 0.0048, 0.0019, 0.6359], ["Ga", 0.1708, 0.3383, 0.6363], ["Ga", 0.3358, 0.6683, 0.6363], ["Ga", 0.335, 0.1681, 0.6365], ["Ga", 0.5063, 0.5032, 0.6372], ["Ga", 0.6709, 0.839, 0.6364], ["Ga", 0.5033, 0.002, 0.6375], ["Ga", 0.6723, 0.3382, 0.6379], ["Ga", 0.8361, 0.669, 0.6386], ["Ga", 0.8339, 0.1709, 0.6374], ["N", 0.1689, 0.6689, 0.6233], ["N", 0.3365, 0.0012, 0.6223], ["N", 0.1708, 0.1716, 0.6219], ["N", 0.3391, 0.5027, 0.6224], ["N", 0.5016, 0.8353, 0.6224], ["N", 0.5045, 0.3361, 0.6231], ["N", 0.6719, 0.6718, 0.6228], ["N", 0.8374, 0.0053, 0.6228], ["N", 0.6691, 0.1708, 0.6226], ["N", 0.8376, 0.503, 0.6231], ["N", 0.001, 0.8339, 0.6224], ["N", 0.0014, 0.3364, 0.6226], ["Ga", 0.1665, 0.6669, 0.5786], ["Ga", 0.3338, 0.9998, 0.5783], ["Ga", 0.1674, 0.1675, 0.578], ["Ga", 0.3343, 0.5002, 0.5782], ["Ga", 0.5, 0.8338, 0.5782], ["Ga", 0.5008, 0.3337, 0.5786], ["Ga", 0.6679, 0.6675, 0.5785], ["Ga", 0.8339, 0.001, 0.5783], ["Ga", 0.667, 0.1674, 0.5784], ["Ga", 0.834, 0.5004, 0.5787], ["Ga", 0.9997, 0.8328, 0.5783], ["Ga", 0.9997, 0.3338, 0.5784], ["N", 0.0, 0.5, 0.5636], ["N", 0.1667, 0.8333, 0.5636], ["N", 0.0, 0.0, 0.5636], ["N", 0.1667, 0.3333, 0.5636], ["N", 0.3333, 0.6667, 0.5636], ["N", 0.3333, 0.1667, 0.5636], ["N", 0.5, 0.5, 0.5636], ["N", 0.6667, 0.8333, 0.5636], ["N", 0.5, 0.0, 0.5636], ["N", 0.6667, 0.3333, 0.5636], ["N", 0.8333, 0.6667, 0.5636], ["N", 0.8333, 0.1667, 0.5636], ["Ga", 0.0, 0.5, 0.5191], ["Ga", 0.1667, 0.8333, 0.5191], ["Ga", 0.0, 0.0, 0.5191], ["Ga", 0.1667, 0.3333, 0.5191], ["Ga", 0.3333, 0.6667, 0.5191], ["Ga", 0.3333, 0.1667, 0.5191], ["Ga", 0.5, 0.5, 0.5191], ["Ga", 0.6667, 0.8333, 0.5191], ["Ga", 0.5, 0.0, 0.5191], ["Ga", 0.6667, 0.3333, 0.5191], ["Ga", 0.8333, 0.6667, 0.5191], ["Ga", 0.8333, 0.1667, 0.5191], ["N", 0.1667, 0.6667, 0.5046], ["N", 0.3333, 1.0, 0.5046], ["N", 0.1667, 0.1667, 0.5046], ["N", 0.3333, 0.5, 0.5046], ["N", 0.5, 0.8333, 0.5046], ["N", 0.5, 0.3333, 0.5046], ["N", 0.6667, 0.6667, 0.5046], ["N", 0.8333, 1.0, 0.5046], ["N", 0.6667, 0.1667, 0.5046], ["N", 0.8333, 0.5, 0.5046], ["N", 0.0, 0.8333, 0.5046], ["N", 1.0, 0.3333, 0.5046], ["Ga", 0.1667, 0.6667, 0.4602], ["Ga", 0.3333, 1.0, 0.4602], ["Ga", 0.1667, 0.1667, 0.4602], ["Ga", 0.3333, 0.5, 0.4602], ["Ga", 0.5, 0.8333, 0.4602], ["Ga", 0.5, 0.3333, 0.4602], ["Ga", 0.6667, 0.6667, 0.4602], ["Ga", 0.8333, 1.0, 0.4602], ["Ga", 0.6667, 0.1667, 0.4602], ["Ga", 0.8333, 0.5, 0.4602], ["Ga", 0.0, 0.8333, 0.4602], ["Ga", 1.0, 0.3333, 0.4602], ["N", 0.0, 0.5, 0.4456], ["N", 0.1667, 0.8333, 0.4456], ["N", 0.0, 0.0, 0.4456], ["N", 0.1667, 0.3333, 0.4456], ["N", 0.3333, 0.6667, 0.4456], ["N", 0.3333, 0.1667, 0.4456], ["N", 0.5, 0.5, 0.4456], ["N", 0.6667, 0.8333, 0.4456], ["N", 0.5, 0.0, 0.4456], ["N", 0.6667, 0.3333, 0.4456], ["N", 0.8333, 0.6667, 0.4456], ["N", 0.8333, 0.1667, 0.4456], ["Ga", 0.0, 0.5, 0.4012], ["Ga", 0.1667, 0.8333, 0.4012], ["Ga", 0.0, 0.0, 0.4012], ["Ga", 0.1667, 0.3333, 0.4012], ["Ga", 0.3333, 0.6667, 0.4012], ["Ga", 0.3333, 0.1667, 0.4012], ["Ga", 0.5, 0.5, 0.4012], ["Ga", 0.6667, 0.8333, 0.4012], ["Ga", 0.5, 0.0, 0.4012], ["Ga", 0.6667, 0.3333, 0.4012], ["Ga", 0.8333, 0.6667, 0.4012], ["Ga", 0.8333, 0.1667, 0.4012], ["N", 0.1667, 0.6667, 0.3867], ["N", 0.3333, 1.0, 0.3867], ["N", 0.1667, 0.1667, 0.3867], ["N", 0.3333, 0.5, 0.3867], ["N", 0.5, 0.8333, 0.3867], ["N", 0.5, 0.3333, 0.3867], ["N", 0.6667, 0.6667, 0.3867], ["N", 0.8333, 1.0, 0.3867], ["N", 0.6667, 0.1667, 0.3867], ["N", 0.8333, 0.5, 0.3867], ["N", 0.0, 0.8333, 0.3867], ["N", 1.0, 0.3333, 0.3867], ["H", 0.3333, 1.0, 0.3635], ["H", 0.1667, 0.1667, 0.3635], ["H", 0.3333, 0.5, 0.3635], ["H", 0.5, 0.8333, 0.3635], ["H", 0.6667, 0.6667, 0.3635], ["H", 0.6667, 0.1667, 0.3635], ["H", 0.8333, 0.5, 0.3635], ["H", 0.0, 0.8333, 0.3635], ["H", 1.0, 0.3333, 0.3635], ["Ga", 0.9975, 0.497, 0.0023], ["Ga", 0.1652, 0.833, 0.0015], ["Ga", 0.9969, 0.9974, 0.9981], ["Ga", 0.1657, 0.3307, 0.9993], ["Ga", 0.3312, 0.6622, 0.9982], ["Ga", 0.3305, 0.1639, 0.9991], ["Ga", 0.496, 0.4964, 0.9991], ["Ga", 0.6628, 0.8307, 0.9987], ["Ga", 0.495, 0.994, 0.0006], ["Ga", 0.662, 0.3307, 0.0012], ["Ga", 0.8281, 0.6653, 0.0013], ["Ga", 0.8311, 0.1617, 0.0017], ["N", 0.1669, 0.6653, 0.0146], ["N", 0.3323, 0.9997, 0.0147], ["N", 0.164, 0.1635, 0.0137], ["N", 0.3308, 0.4967, 0.0141], ["N", 0.4968, 0.8292, 0.0142], ["N", 0.4952, 0.3308, 0.0146], ["N", 0.6607, 0.6639, 0.0143], ["N", 0.8302, 0.9949, 0.0144], ["N", 0.6633, 0.1626, 0.0146], ["N", 0.8291, 0.4975, 0.0151], ["N", 0.9971, 0.8325, 0.0147], ["N", 0.9985, 0.3296, 0.0148], ["Ga", 0.1678, 0.6669, 0.0589], ["Ga", 0.3336, 0.0006, 0.059], ["Ga", 0.1662, 0.1662, 0.0583], ["Ga", 0.3331, 0.4997, 0.0584], ["Ga", 0.4997, 0.8325, 0.0585], ["Ga", 0.4988, 0.3332, 0.0588], ["Ga", 0.6653, 0.6664, 0.0587], ["Ga", 0.8331, 0.9986, 0.0587], ["Ga", 0.6661, 0.166, 0.0591], ["Ga", 0.8326, 0.4998, 0.0593], ["Ga", 0.9996, 0.834, 0.0589], ["Ga", 0.0004, 0.3327, 0.0591], ["N", 0.0, 0.5, 0.0735], ["N", 0.1667, 0.8333, 0.0735], ["N", 0.0, 0.0, 0.0735], ["N", 0.1667, 0.3333, 0.0735], ["N", 0.3333, 0.6667, 0.0735], ["N", 0.3333, 0.1667, 0.0735], ["N", 0.5, 0.5, 0.0735], ["N", 0.6667, 0.8333, 0.0735], ["N", 0.5, 0.0, 0.0735], ["N", 0.6667, 0.3333, 0.0735], ["N", 0.8333, 0.6667, 0.0735], ["N", 0.8333, 0.1667, 0.0735], ["Ga", 0.0, 0.5, 0.1179], ["Ga", 0.1667, 0.8333, 0.1179], ["Ga", 0.0, 0.0, 0.1179], ["Ga", 0.1667, 0.3333, 0.1179], ["Ga", 0.3333, 0.6667, 0.1179], ["Ga", 0.3333, 0.1667, 0.1179], ["Ga", 0.5, 0.5, 0.1179], ["Ga", 0.6667, 0.8333, 0.1179], ["Ga", 0.5, 0.0, 0.1179], ["Ga", 0.6667, 0.3333, 0.1179], ["Ga", 0.8333, 0.6667, 0.1179], ["Ga", 0.8333, 0.1667, 0.1179], ["N", 0.1667, 0.6667, 0.1325], ["N", 0.3333, 1.0, 0.1325], ["N", 0.1667, 0.1667, 0.1325], ["N", 0.3333, 0.5, 0.1325], ["N", 0.5, 0.8333, 0.1325], ["N", 0.5, 0.3333, 0.1325], ["N", 0.6667, 0.6667, 0.1325], ["N", 0.8333, 1.0, 0.1325], ["N", 0.6667, 0.1667, 0.1325], ["N", 0.8333, 0.5, 0.1325], ["N", 0.0, 0.8333, 0.1325], ["N", 1.0, 0.3333, 0.1325], ["Ga", 0.1667, 0.6667, 0.1769], ["Ga", 0.3333, 1.0, 0.1769], ["Ga", 0.1667, 0.1667, 0.1769], ["Ga", 0.3333, 0.5, 0.1769], ["Ga", 0.5, 0.8333, 0.1769], ["Ga", 0.5, 0.3333, 0.1769], ["Ga", 0.6667, 0.6667, 0.1769], ["Ga", 0.8333, 1.0, 0.1769], ["Ga", 0.6667, 0.1667, 0.1769], ["Ga", 0.8333, 0.5, 0.1769], ["Ga", 0.0, 0.8333, 0.1769], ["Ga", 1.0, 0.3333, 0.1769], ["N", 0.0, 0.5, 0.1915], ["N", 0.1667, 0.8333, 0.1915], ["N", 0.0, 0.0, 0.1915], ["N", 0.1667, 0.3333, 0.1915], ["N", 0.3333, 0.6667, 0.1915], ["N", 0.3333, 0.1667, 0.1915], ["N", 0.5, 0.5, 0.1915], ["N", 0.6667, 0.8333, 0.1915], ["N", 0.5, 0.0, 0.1915], ["N", 0.6667, 0.3333, 0.1915], ["N", 0.8333, 0.6667, 0.1915], ["N", 0.8333, 0.1667, 0.1915], ["Ga", 0.0, 0.5, 0.2359], ["Ga", 0.1667, 0.8333, 0.2359], ["Ga", 0.0, 0.0, 0.2359], ["Ga", 0.1667, 0.3333, 0.2359], ["Ga", 0.3333, 0.6667, 0.2359], ["Ga", 0.3333, 0.1667, 0.2359], ["Ga", 0.5, 0.5, 0.2359], ["Ga", 0.6667, 0.8333, 0.2359], ["Ga", 0.5, 0.0, 0.2359], ["Ga", 0.6667, 0.3333, 0.2359], ["Ga", 0.8333, 0.6667, 0.2359], ["Ga", 0.8333, 0.1667, 0.2359], ["N", 0.1667, 0.6667, 0.2504], ["N", 0.3333, 1.0, 0.2504], ["N", 0.1667, 0.1667, 0.2504], ["N", 0.3333, 0.5, 0.2504], ["N", 0.5, 0.8333, 0.2504], ["N", 0.5, 0.3333, 0.2504], ["N", 0.6667, 0.6667, 0.2504], ["N", 0.8333, 1.0, 0.2504], ["N", 0.6667, 0.1667, 0.2504], ["N", 0.8333, 0.5, 0.2504], ["N", 0.0, 0.8333, 0.2504], ["N", 1.0, 0.3333, 0.2504], ["H", 0.3333, 1.0, 0.2736], ["H", 0.1667, 0.1667, 0.2736], ["H", 0.3333, 0.5, 0.2736], ["H", 0.5, 0.8333, 0.2736], ["H", 0.6667, 0.6667, 0.2736], ["H", 0.6667, 0.1667, 0.2736], ["H", 0.8333, 0.5, 0.2736], ["H", 0.0, 0.8333, 0.2736], ["H", 1.0, 0.3333, 0.2736], ["O", 0.9917, 0.4957, 0.9605], ["Sc", 0.6667, 0.0061, 0.7084], ["Sc", 0.9974, 0.3426, 0.9359], ["O", 0.3248, 0.1562, 0.9566], ["Sc", 0.6137, 0.0909, 0.8653], ["O", 0.8517, 0.1879, 0.79], ["Sc", 0.8293, 0.9874, 0.9289], ["O", 0.1839, 0.8041, 0.783], ["O", 0.8346, 0.176, 0.6803], ["O", 0.1405, 0.4646, 0.9035], ["O", 0.1608, 0.0291, 0.8257], ["O", 0.6604, 0.1731, 0.7297], ["O", 0.6629, 0.8291, 0.9563], ["Hf", 0.1813, 0.5083, 0.7078], ["Sc", 0.7998, 0.4426, 0.8846], ["O", 0.9357, 0.7778, 0.7877], ["O", 0.6796, 0.3446, 0.681], ["O", 0.9914, 0.1683, 0.9081], ["Hf", 0.4924, 0.3234, 0.9283], ["O", 0.426, 0.3124, 0.8398], ["O", 0.3048, 0.8117, 0.9063], ["Sc", 0.2521, 0.2383, 0.8182], ["O", 0.4694, 0.9738, 0.7838], ["Hf", 0.0059, 0.2062, 0.7638], ["O", 0.8448, 0.8848, 0.8421], ["O", 0.8418, 0.5408, 0.8141], ["O", 0.5353, 0.5262, 0.679], ["O", 0.8372, 0.6498, 0.6802], ["O", 0.6924, 0.6126, 0.8468], ["Sc", 0.3084, 0.9702, 0.9307], ["O", 0.1991, 0.3393, 0.7815], ["O", 0.5086, 0.1587, 0.9088], ["Sc", 0.2311, 0.9704, 0.86], ["O", 0.077, 0.7726, 0.8531], ["O", 0.1975, 0.0207, 0.9027], ["O", 0.366, 0.6811, 0.787], ["O", 0.155, 0.6536, 0.7322], ["Sc", 0.7904, 0.995, 0.8143], ["O", 0.9686, 0.6136, 0.9013], ["Hf", 0.6589, 0.157, 0.936], ["O", 0.3493, 0.0146, 0.7321], ["O", 0.8562, 0.5213, 0.7326], ["Hf", 0.6016, 0.4304, 0.8194], ["O", 0.1549, 0.8425, 0.6788], ["O", 0.9832, 0.0319, 0.7828], ["O", 0.8161, 0.1657, 0.8467], ["O", 0.3482, 0.6538, 0.9568], ["O", 0.1604, 0.8344, 0.9597], ["O", 0.6012, 0.8947, 0.8416], ["Sc", 0.663, 0.7683, 0.866], ["O", 0.1557, 0.3498, 0.6778], ["Sc", 0.0083, 0.1669, 0.6979], ["Sc", 0.1413, 0.6378, 0.8767], ["Sc", 0.676, 0.5097, 0.7094], ["O", 0.3262, 0.1731, 0.7792], ["Sc", 0.4993, 0.1673, 0.7007], ["O", 0.8586, 0.0392, 0.7313], ["O", 0.8248, 0.1594, 0.9591], ["O", 0.4879, 0.9829, 0.9577], ["O", 0.5282, 0.0213, 0.6788], ["O", 0.631, 0.3005, 0.96], ["O", 0.8255, 0.666, 0.9594], ["O", 0.8183, 0.2992, 0.9093], ["Sc", 0.9924, 0.6642, 0.9427], ["O", 0.6622, 0.6742, 0.7321], ["O", 0.0217, 0.4728, 0.792], ["O", 0.3557, 0.5222, 0.7306], ["Sc", 0.8503, 0.8632, 0.7528], ["Sc", 0.0095, 0.6869, 0.704], ["Sc", 0.5077, 0.1569, 0.7666], ["Hf", 0.8359, 0.3392, 0.817], ["Sc", 0.0071, 0.2923, 0.8697], ["O", 0.5129, 0.8216, 0.7313], ["O", 0.3274, 0.3255, 0.9106], ["Sc", 0.3399, 0.8322, 0.7519], ["O", 0.9678, 0.4467, 0.8558], ["O", 0.5137, 0.3252, 0.7313], ["Sc", 0.4739, 0.8113, 0.9278], ["O", 0.9917, 0.0121, 0.9564], ["O", 0.0116, 0.5085, 0.6814], ["Sc", 0.5267, 0.6675, 0.7692], ["O", 0.6574, 0.8481, 0.6784], ["O", 0.4993, 0.6622, 0.9053], ["O", 0.1552, 0.1783, 0.7302], ["O", 0.6814, 0.307, 0.852], ["Sc", 0.1441, 0.9641, 0.7802], ["O", 0.1497, 0.3333, 0.8392], ["O", 0.1622, 0.3341, 0.9569], ["Sc", 0.1549, 0.1509, 0.9281], ["Sc", 0.9968, 0.6277, 0.7728], ["Sc", 0.176, 0.0096, 0.7046], ["Sc", 0.203, 0.5078, 0.8098], ["Sc", 0.4122, 0.8401, 0.8205], ["O", 0.3369, 0.6478, 0.6786], ["Sc", 0.321, 0.4947, 0.9264], ["O", 0.7828, 0.8195, 0.9035], ["O", 0.699, 0.8346, 0.7839], ["O", 0.0101, 0.335, 0.7282], ["Sc", 0.6702, 0.657, 0.9317], ["O", 0.027, 0.0201, 0.6772], ["O", 0.4973, 0.487, 0.9564], ["Hf", 0.5161, 0.6783, 0.7012], ["O", 0.5094, 0.4882, 0.787], ["O", 0.2667, 0.6589, 0.8423], ["O", 0.4174, 0.9903, 0.8494], ["O", 0.6577, 0.4821, 0.9087], ["Hf", 0.9019, 0.7401, 0.8315], ["O", 0.337, 0.1542, 0.6778], ["O", 0.0301, 0.8563, 0.7339], ["Sc", 0.345, 0.3296, 0.7497], ["O", 0.647, 0.0001, 0.9074], ["O", 0.6522, 0.3004, 0.7942], ["Sc", 0.8339, 0.3402, 0.7097]]}, "definitions": "The barrier for holes is the channel's valence edge less the insulator's, and that for electrons is the insulator's conduction edge less the channel's. By our own rule, the glass's valence edge passes over one filled level for every 20 anions, which in oxides usually puts it 0.2 to 0.7 eV under the highest, and with nitrogen can put it further. Its conduction edge passes over up to as many empty levels that are spread over fewer than ten atoms.", "run_times": ["r²SCAN and HSE06 on the channel's crystal (4 atoms): 11 s on 16 vCPUs (Intel Xeon).", "melt, quench and vibrations of the glass with PET-MAD, 6 runs (104 atoms): 899 to 1,171 s each on 4 vCPUs (Intel Xeon).", "r²SCAN relaxation of the glass in the DFT code, 6 runs (104 atoms): 169 to 584 s each on 16 vCPUs (AMD EPYC, Intel Xeon).", "levels of the glass in the DFT code, once with HSE06 and twice with dielectric-dependent PBE0, 6 runs (104 atoms): 291 to 599 s each on 16 vCPUs (AMD EPYC, Intel Xeon).", "melt and quench of the insulator on the channel with PET-MAD, 10 runs (281 atoms): 545 to 2,305 s each on 16 vCPUs (AMD EPYC, Intel Xeon).", "r²SCAN relaxation of the stack in the DFT code, 10 runs (371 atoms): 350 to 603 s each on 16 vCPUs (AMD EPYC, Intel Xeon)."]}